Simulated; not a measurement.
{"formula": "Y", "space_group": "P6_3/mmc", "property": "relaxed structure and ground state", "method": {"name": "r²SCAN+rVV10", "program": "dft", "in_general": "The crystal is relaxed with density functional theory in a plane-wave PAW code, using r²SCAN+rVV10, with spin. That is r²SCAN, a meta-GGA functional, with the nonlocal rVV10 term for dispersion forces. DFT starts from a learned potential's guess (PET-MAD or PET-OMat) where that lies near the starting structure, and from the starting structure too where the guess goes far. A few collinear magnetic orders are tried wherever a moment survives, and the relaxation keeps the starting symmetry unless such an order lowers it. All this is at 0 K, for perfectly ordered crystals, without zero-point energy, spin–orbit coupling or a Hubbard U."}, "values": {"volume_Å3_per_atom": 33.31, "density_g_per_cm3": 4.43, "formation_energy_eV_per_atom": 0.0, "cohesive_energy_eV_per_atom": 4.34, "band_gap_eV": 0.0, "magnetic_order": "ferromagnetic", "net_spin_moment_μB_per_formula_unit": 0.69, "largest_atomic_spin_moment_μB": 0.41}, "structure": {"cell": {"a": 3.626, "c": 5.85}, "sites": [["Y", "2c", "1/3", "2/3", 0.25]], "relaxed_in": "r²SCAN+rVV10", "starting_structure": "a measured one from the Crystallography Open Database", "before_relaxation": {"space_group": "P6_3/mmc", "cell": {"a": 3.651, "c": 5.747}, "sites": [["Y", "2c", "1/3", "2/3", 0.25]]}}, "measured": ["Measured at an unlisted temperature: a = 3.647 Å and c = 5.731 Å (Spedding et al., Acta Crystallographica, 1956; COD 9010984). The relaxed volume is 0.9% larger.", "The calculation began from the structure of COD 1539818 (Journal of Nuclear Materials 2, 209, 1960)."], "notes_on_the_results": {"notes": ["Relaxed Y: space group P6_3/mmc, 2 atoms in the primitive cell, 33.31 Å³ per atom, 4.43 g/cm³", "Neighbours: Y has 12 Y (6 at 3.60 and 6 at 3.63 Å) [anticuboctahedron].", "Formation energy: 0.000 eV per atom, from hcp Y (space group P6_3/mmc, ferromagnetic in r²SCAN+rVV10, unlike the real metal; the moments lower it by about 40 meV per atom).", "Magnetism: ferromagnetic, with a net moment of 0.69 μB per formula unit (μ₀M = 0.240 T). The moments within atomic spheres, whose radii are about 0.4 of each atom's shortest bond and so grow with it, are Y 0.41 μB.", "This is the lowest state found from nine collinear starts. On the structure relaxed from parallel spins, rougher runs with fewer k-points give the states these energies in meV per Y, by the share of Y–Y pairs that are opposed: parallel, 0; half at 3.60 Å, +5.7; no moments, +47. With each relaxed and with the full k-points, the best other state lies 5.5 meV per Y higher.", "Band gap (r²SCAN+rVV10): none, so it is a metal. The density of states at the Fermi level, averaged over about 0.1 eV, is 0.86 per eV per atom. Its spin polarisation is 7%, in favour of the minority spin."]}, "run_times": {"this_calculation": ["r²SCAN+rVV10 single point, 8 runs: from 5 s (2 atoms, 1,008 k-points, light settings) to 28 s (4 atoms, 504 k-points, spin-polarised, light settings) on 4 vCPUs, summing to 1.9 min.", "r²SCAN+rVV10 single point, 3 runs (spin-polarised, light settings): from 21 s (8 atoms, 252 k-points) to 82 s (8 atoms, 288 k-points) on 16 vCPUs, summing to 2.2 min.", "r²SCAN+rVV10 relaxation, 3 runs (spin-polarised): from 9 s (2 atoms, 1,764 k-points, 4 steps) to 31 s (4 atoms, 1,944 k-points, 5 steps) on 16 vCPUs, summing to 68 s.", "r²SCAN+rVV10 single point with band energies (2 atoms, 3,888 k-points, bands at 236 k-points, spin-polarised): 18 s on 4 vCPUs (AMD EPYC).", "Together these used 63 vCPU-minutes."]}}